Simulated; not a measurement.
{"formula": "Ca4SnSe5", "space_group": "C2/m", "property": "band gap under pressure", "method": {"name": "r²SCAN+rVV10, from cells of slightly less and more volume with the shape and atoms relaxed, at 0 K", "program": "dft", "known_error": "In our tests of r²SCAN on nine mostly stiff crystals without moments, the gap's dE/d ln V was on average 1.0 eV from the measured one and its dE/dP 7 meV per GPa, though a soft crystal's error per GPa can be many times that."}, "notes": ["The slopes leave out spin–orbit coupling, which can change them.", "The remaining notes are on the crystal's structure and ground state.", "The gap in r²SCAN+rVV10 is typically 20 to 30% too narrow, by our tests."], "values": {"gap_slope_with_pressure_meV_per_GPa": -78.7, "gap_slope_with_log_volume_eV": 4.25, "least_direct_gap_slope_with_log_volume_eV": 4.11, "hydrostatic_bulk_modulus_GPa": 54.0}, "structure": {"cell": {"a": 13.953, "b": 4.191, "c": 10.306, "beta": 119.58}, "sites": [["Ca", "4i", 0.202, 0, 0.798], ["Ca", "4i", 0.4024, 0, 0.6022], ["Sn", "2a", 0, 0, 0], ["Se", "2c", 0, 0, 0.5], ["Se", "4i", 0.2011, 0, 0.3041], ["Se", "4i", 0.3966, 0, 0.1022]], "relaxed_in": "r²SCAN+rVV10", "starting_structure": "a calculated one from the Alexandria database"}, "ground_state": {"method": "r²SCAN+rVV10", "program": "dft", "energy_above_hull_meV_per_atom": 30, "band_gap_eV": 2.06, "band_gap_with_spin_orbit_eV": 2.05, "magnetic_order": "none"}, "notes_on_the_results": {"notes": ["With 2% less and more volume (steps of 0.02 in ln V), and the shape and atoms relaxed, the pressure changes by +1.12 and −1.03 GPa, which is a bulk modulus of 54.0 GPa. Each 1% of volume changes a by 0.32%, b by 0.35% and c by 0.33%, and the angles too.", "The r²SCAN+rVV10 gap changes by −88 meV when squeezed and by +82 meV when stretched, so dE/d ln V is 4.25 eV and dE/dP is −78.7 meV per GPa.", "The least direct gap changes by −86 meV when squeezed and by +79 meV when stretched, so its dE/d ln V is 4.11 eV and its dE/dP is −76.1 meV per GPa."]}, "run_times": {"this_property": ["r²SCAN+rVV10 relaxation in a fixed cell, 7 runs (10 atoms, 144 k-points): from 10 s (1 step) to 16 s (3 steps) on 16 vCPUs (AMD EPYC), summing to 88 s.", "r²SCAN+rVV10 single point with band energies, 3 runs (10 atoms, 36 k-points): from 9 s (bands at 63 k-points) to 9 s (bands at 61 k-points) on 16 vCPUs (AMD EPYC), summing to 27 s.", "Together these used 31 vCPU-minutes."]}}